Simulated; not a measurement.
{"title": "Electromigration barriers: the Al adatom on Al3Lu(100)", "crystal": {"formula": "Al3Lu", "structure": "L12", "space group": "Pm-3m (221)", "r²SCAN conventional cell's edges in Å, and its angles": [4.16, 4.16, 4.16, 90.0, 90.0, 90.0]}, "face": "An ideal cut, bare and relaxed, with no search for a reconstruction or segregation. It has Al and Lu outermost. Of this plane's 2 ideal cuts it's the lowest in r²SCAN, at the exact composition. Those cuts are all between whole layers. A face with only part of its top layer wasn't among them, and can be lower.", "method": "Plane-wave PAW DFT, in a periodic slab of 80 atoms, 8.5 Å thick, with its lowest layers held, about 15 Å of vacuum and a dipole correction, at the perfect crystal's lattice at 0 K, with no spin–orbit coupling or zero-point energy. The learned potential PET-MAD proposed the starting structures, and gives none of the values. Structures and vibrations are r²SCAN's, without spin, with 0.25 eV of Gaussian smearing and k-points about 0.19 Å⁻¹ apart. Energies are single points on an interpolated mesh that is twice as fine, extrapolated from 0.15 eV of smearing to none, each with a search for lower electronic and magnetic states at 0.27 Å⁻¹. PBEsol and RPBE take those structures, scaled to their own volumes of the crystal. The smooth cutoff's middle is 360 eV in r²SCAN and 360 eV in the others. The vibrations of form 2 were run separately, in 2 minutes on an H100, and aren't among its listed runs.", "lab_check": "This method missed its lab check. The main method differed from 11 measured barriers of a metal's own adatom, on faces of Al, Cu, Ir, Rh and W, by 22% on average (9 too high), and gave no value for 1 more. Our limit for passing is 20%. Vacancies, formation energies and compounds' faces are unchecked.", "our_tests": "In r²SCAN, on pure metals, larger slabs moved 47 defects' easiest barriers on average by 5% of their mean size (0.29 eV at most, and 8 by over 10%), their formation energies by 10% (0.22 eV, and 22), and 39 activation energies by 4% (0.28 eV, and 7). Denser k-points moved barriers and activation energies by under 1% on average, and δD's prefactor by up to twofold. Compounds' faces weren't tested so. A search can miss a lower form or route. ", "about": "As this defect travels it carries 1 Al atom with it. A migration barrier is the highest saddle of the lowest route found on which the defect advances without end, over the lowest form that has the same atoms, which needn't lie on that route. How much it carries depends on its number too, so the activation energy adds its formation energy, with atoms taken from or given to the bulk. That is an effective energy at 300 °C, with the chemical potentials that the bulk's single defects set at the exact composition. δD is its number per area in equilibrium, with its vibrations' entropy, times its diffusion coefficient and an atom's volume, on a terrace with no steps or thermal expansion. Neither δD nor the activation energy is given where it forms for under 0.15 eV in this slab, since a face with so cheap a defect wouldn't stay as it was cut. Rates are from classical harmonic transition-state theory, with the forms in equilibrium with each other, and are poor for barriers under about 0.15 eV. All methods use r²SCAN's vibrations of all the free atoms, in which any mode under 0.7 THz counts as that, but for a saddle's unstable one. Diffusion is that of a walk on the listed hops. A hop with no prefactor of its own takes that of r²SCAN's limiting one, and a form with no vibrations of its own takes the entropy of r²SCAN's lowest. The walk's count of parallel paths can be threefold off. The temperatures stand for a working chip, an accelerated test and the hottest step in making its wiring, at zero pressure. The current's force isn't calculated here. Lengths are in Å, volumes in Å³, charges in e and moments in μB. Bader charges are rough, and are left out where the program found their basins unstable.", "search": {"about": "The potential tried the extra atom's hops, alone and in exchange with a neighbour. The defect could have at most two further misplaced atoms or empty sites, within about 5 Å, and no deeper than 1.6 Å. That width left out its displaced neighbours. A second search, from another seed, went on from the first. It sought no saddle over 7 eV. r²SCAN screened the likely hops by single points, and refined the lowest routes by climbing-image elastic bands.", "on the potential": {"forms": 3, "elastic bands": 39}, "in r²SCAN": {"single points": 5, "relaxations": 3, "elastic bands": 2}}, "supercell": [[8.3198, -8.3198, 0.0], [8.3198, 8.3198, 0.0], [0.0, 0.0, 23.0]], "top layers of the clean face, in r²SCAN": {"Al": {"mean Bader charge": -0.9}, "Lu": {"mean Bader charge": 1.29}}, "forms, with energies over each method's lowest": [{"form": 1, "energy, eV": {"r²SCAN": 0.0, "PBEsol": 0.0, "RPBE": 0.0}, "in r²SCAN": {"parts": [{"part": "Al adatom", "height over the top": 1.79, "straight beneath": "Al, 2.5 down", "neighbours": {"Al": "1 at 2.48", "Lu": "4 at 3.28"}, "Bader charge": -0.38}], "structure": {"elements, in order": "Al24Lu8Al33Lu16", "positions": [[2.08, 2.08, 6.5], [2.08, 0.0, 8.58], [8.3198, -6.2399, 8.58], [6.2399, -2.08, 6.5], [6.2399, -4.1599, 8.58], [4.1599, -2.08, 8.58], [6.2399, 2.08, 6.5], [6.2399, 0.0, 8.58], [4.1599, 2.08, 8.58], [6.2399, 6.2399, 6.5], [6.2399, 4.1599, 8.58], [12.4798, -2.08, 8.58], [10.3998, -2.08, 6.5], [10.3998, -4.1599, 8.58], [8.3198, -2.08, 8.58], [10.3998, 2.08, 6.5], [10.3998, 0.0, 8.58], [8.3198, 2.08, 8.58], [2.08, -2.08, 6.5], [10.3998, 4.1599, 8.58], [8.3198, 6.2399, 8.58], [6.2399, -6.2399, 6.5], [14.5597, 0.0, 8.58], [12.4798, 2.08, 8.58], [0.0, 0.0, 6.5], [4.1599, -4.1599, 6.5], [4.1599, 0.0, 6.5], [4.1599, 4.1599, 6.5], [8.3198, -4.1599, 6.5], [8.3198, 0.0, 6.5], [8.3198, 4.1599, 6.5], [12.4798, 0.0, 6.5], [2.0799, 2.0802, 10.7128], [2.0799, -0.1048, 12.7568], [8.2151, -6.2399, 12.7567], [2.0801, 2.08, 14.2763], [6.2397, -2.0798, 10.7041], [6.249, -4.1477, 12.8474], [4.172, -2.0709, 12.8473], [6.2399, -2.08, 14.7847], [6.245, 2.0798, 10.6861], [6.2308, -0.0121, 12.8473], [4.2648, 2.08, 12.7568], [6.2561, 2.0799, 14.7493], [6.24, 6.24, 10.7041], [6.2308, 4.1722, 12.8475], [12.4921, -2.089, 12.8474], [6.2399, 6.24, 14.7849], [10.3999, -2.075, 10.686], [10.3999, -4.0551, 12.7567], [8.3076, -2.089, 12.8474], [10.3998, -2.0638, 14.7488], [10.3998, 2.08, 10.6996], [10.3998, -0.0125, 12.8174], [8.3073, 2.0799, 12.8173], [10.3998, 2.0799, 14.7103], [2.08, -2.0851, 10.6861], [10.3998, 4.1724, 12.8173], [8.3076, 6.249, 12.8473], [2.08, -2.0961, 14.7491], [6.2349, -6.2399, 10.686], [14.5688, -0.0122, 12.8473], [12.4922, 2.0798, 12.8174], [6.2236, -6.2399, 14.7489], [2.0793, 2.0807, 16.7531], [-0.0102, -0.0102, 10.676], [0.0921, 0.0921, 15.0538], [4.1599, -4.16, 10.6937], [4.1522, -4.1677, 14.9902], [4.1701, -0.0102, 10.676], [4.0678, 0.0921, 15.054], [4.1704, 4.1702, 10.6759], [4.068, 4.0678, 15.0543], [8.3095, -4.1496, 10.6759], [8.4119, -4.2521, 15.054], [8.3199, 0.0, 10.6937], [8.3275, 0.0077, 14.9903], [8.3198, 4.1599, 10.6937], [8.3275, 4.1522, 14.9903], [12.4797, 0.0, 10.6938], [12.4721, 0.0077, 14.9904]]}}}, {"form": 2, "energy, eV": {"r²SCAN": 0.14, "PBEsol": 0.03, "RPBE": 0.06}, "in r²SCAN": {"parts": [{"part": "Al adatom", "height over the top": 1.86, "straight beneath": "Al, 4.0 down", "neighbours": {"Al": "2 at 2.83", "Lu": "2 at 2.88"}}], "its vibrations' entropy over form 1's, in k": -1.1, "its share of these defects at 300 °C": 0.04}}], "hops, with energies likewise": [{"hop": 1, "from form": 1, "to form": 2, "moves": ["Al goes 2.08 Å"], "saddle, eV": {"r²SCAN": 0.16, "PBEsol": 0.07, "RPBE": 0.1}, "r²SCAN Vineyard prefactor from form 1, THz": 0.51}], "directions": {"in any direction": {"the hops in one period of r²SCAN's route, each in some orientation and sense": [1, 1], "limiting hop": {"r²SCAN": 1, "PBEsol": 1, "RPBE": 1}, "migration barrier, eV": {"r²SCAN": 0.16, "PBEsol": 0.07, "RPBE": 0.1, "spread": "0.09 eV, or 87% of their mean size"}, "activation energy, with its formation, eV": {"r²SCAN": 1.29, "PBEsol": 1.26, "RPBE": 1.08, "spread": "0.21 eV, or 17% of their mean size"}, "rates": {"r²SCAN unstable mode, i THz": 1.4, "r²SCAN Vineyard prefactor from form 1, in the fixed cell, THz": 0.51, "log10 of the passages over one such saddle each way, per second, over the number of defects in the lowest form": {"100 °C": {"r²SCAN": 9.6, "PBEsol": 10.8, "RPBE": 10.4, "spread": 1.2}, "300 °C": {"r²SCAN": 10.3, "PBEsol": 11.1, "RPBE": 10.9, "spread": 0.8}, "400 °C": {"r²SCAN": 10.5, "PBEsol": 11.2, "RPBE": 11.0, "spread": 0.7}}}, "log10 of the defect's own diffusion coefficient at 300 °C, in cm²/s": {"r²SCAN": -4.8, "PBEsol": -4.1, "RPBE": -4.3}, "log10 of δD, in cm³/s": {"100 °C": {"r²SCAN": -27.3, "PBEsol": -26.9, "RPBE": -24.5, "spread": 2.8}, "300 °C": {"r²SCAN": -21.2, "PBEsol": -21.0, "RPBE": -19.4, "spread": 1.8}, "400 °C": {"r²SCAN": -19.5, "PBEsol": -19.3, "RPBE": -18.0, "spread": 1.5}}, "limiting saddle, in r²SCAN": {"moving atoms": [{"element": "Al", "off the straight line": 0.09, "neighbours": {"Al": "1 at 2.66, 1 at 3.32", "Lu": "2 at 2.93"}, "Bader charge": -0.35}], "structure": {"elements, in order": "Al24Lu8Al33Lu16", "positions": [[2.08, 2.08, 6.5], [2.08, 0.0, 8.58], [8.3198, -6.2399, 8.58], [6.2399, -2.08, 6.5], [6.2399, -4.1599, 8.58], [4.1599, -2.08, 8.58], [6.2399, 2.08, 6.5], [6.2399, 0.0, 8.58], [4.1599, 2.08, 8.58], [6.2399, 6.2399, 6.5], [6.2399, 4.1599, 8.58], [12.4798, -2.08, 8.58], [10.3998, -2.08, 6.5], [10.3998, -4.1599, 8.58], [8.3198, -2.08, 8.58], [10.3998, 2.08, 6.5], [10.3998, 0.0, 8.58], [8.3198, 2.08, 8.58], [2.08, -2.08, 6.5], [10.3998, 4.1599, 8.58], [8.3198, 6.2399, 8.58], [6.2399, -6.2399, 6.5], [14.5597, 0.0, 8.58], [12.4798, 2.08, 8.58], [0.0, 0.0, 6.5], [4.1599, -4.1599, 6.5], [4.1599, 0.0, 6.5], [4.1599, 4.1599, 6.5], [8.3198, -4.1599, 6.5], [8.3198, 0.0, 6.5], [8.3198, 4.1599, 6.5], [12.4798, 0.0, 6.5], [2.0814, 2.0799, 10.6907], [2.0857, -0.0175, 12.8072], [8.3302, -6.2399, 12.81], [2.1006, 2.0799, 14.6974], [6.2386, -2.0805, 10.6945], [6.2543, -4.1723, 12.8149], [4.1665, -2.0986, 12.8073], [6.2661, -2.1152, 14.7149], [6.2333, 2.0799, 10.6894], [6.2292, 0.0039, 12.8306], [4.1752, 2.0799, 12.8254], [6.1856, 2.0799, 14.8184], [6.2386, 6.2404, 10.6945], [6.2292, 4.156, 12.8306], [12.4864, -2.0613, 12.8073], [6.266, 6.2751, 14.715], [10.4002, -2.0753, 10.6938], [10.4055, -4.1425, 12.8072], [8.3168, -2.0772, 12.8097], [10.3822, -2.0338, 14.7019], [10.3959, 2.08, 10.6953], [10.3943, 0.013, 12.8071], [8.2959, 2.0799, 12.8178], [10.3925, 2.0799, 14.7198], [2.0804, -2.0847, 10.6939], [10.3943, 4.1469, 12.8071], [8.3168, 6.2371, 12.8097], [2.0623, -2.1262, 14.7019], [6.2447, -6.2399, 10.6909], [14.5741, 0.0123, 12.8149], [12.4885, 2.0799, 12.8135], [6.2622, -6.2399, 14.7339], [3.5949, 2.0799, 16.8971], [0.003, -0.0004, 10.6849], [0.0408, 0.0093, 14.9892], [4.1623, -4.1674, 10.6875], [4.1641, -4.1699, 14.9716], [4.1606, -0.0006, 10.6927], [4.1479, -0.0892, 15.0098], [4.1606, 4.1605, 10.6927], [4.1479, 4.249, 15.0097], [8.3228, -4.1596, 10.6849], [8.3607, -4.1693, 14.9892], [8.3132, 0.004, 10.6891], [8.3013, 0.0156, 14.9793], [8.3132, 4.1559, 10.6891], [8.3013, 4.1443, 14.9794], [12.4822, 0.0074, 10.6875], [12.4839, 0.0099, 14.9716]]}}}}, "for reference, copper's adatom on (111), calculated alike": {"migration barrier, eV": {"r²SCAN": 0.05, "PBEsol": 0.05, "RPBE": 0.05}, "activation energy, with its formation, eV": {"r²SCAN": 0.94, "RPBE": 0.75}}, "run_times": ["r²SCAN relaxation of the crystal, and its stresses in each functional, in the DFT code (4 atoms): 30 s on 16 vCPUs (AMD EPYC).", "r²SCAN relaxation of the clean face in the DFT code (10 atoms): 19 s on 16 vCPUs (Intel Xeon).", "r²SCAN relaxation, 3 runs (80 to 81 atoms): 17 to 113 s each on 16 vCPUs (AMD EPYC, Intel Xeon).", "r²SCAN single point, with a search for lower electronic states, in the DFT code (80 atoms): 193 s on 16 vCPUs (AMD EPYC).", "PBEsol single point, with a search for lower electronic states, in the DFT code (80 atoms): 92 s on 16 vCPUs (AMD EPYC).", "RPBE single point, with a search for lower electronic states, in the DFT code (80 atoms): 113 s on 16 vCPUs (AMD EPYC 9R45).", "r²SCAN vibrations in the DFT code (80 atoms): 268 s on 16 vCPUs (AMD EPYC).", "search for forms and paths on a learned potential, 2 runs (81 atoms): 454 to 598 s each on 16 vCPUs (AMD EPYC).", "r²SCAN single points on proposed structures in the DFT code (81 atoms): 153 s on 16 vCPUs (AMD EPYC).", "r²SCAN climbing-image elastic band in the DFT code, 2 runs (81 atoms): 25 to 26 s each on one H100.", "r²SCAN relaxation, 2 runs (81 atoms): 9 to 10 s each on one H100.", "r²SCAN single point, with a search for lower electronic states, in the DFT code, 3 runs (81 atoms): 17 to 20 s each on one H100.", "PBEsol single point, with a search for lower electronic states, in the DFT code, 3 runs (81 atoms): 14 to 16 s each on one H100.", "RPBE single point, with a search for lower electronic states, in the DFT code, 3 runs (81 atoms): 13 to 17 s each on one H100.", "r²SCAN vibrations in the DFT code (81 atoms): 72 s on one H100.", "r²SCAN vibrations, for some of the atoms, in the DFT code, 2 runs (81 atoms): 101 to 102 s each on one H100.", "r²SCAN single points on proposed structures in the DFT code (81 atoms): 8 s on one H100."]}